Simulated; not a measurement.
{"formula": "CuNbS2", "space_group": "P6_3/mmc", "property": "effective masses", "method": {"name": "r²SCAN without spin–orbit coupling or phonons, as the bare bands' conductivity masses, averaged over each edge's carriers at 300 K", "program": "The DFT code and BoltzTraP2 26.3.1"}, "notes": ["A carrier's mass is the harmonic mean over directions.", "The distance to the next band is the least at one k-point, among the states within 0.1 eV of the edge.", "Spin–orbit coupling splits a degenerate valence top, and can make the holes' density-of-states mass lighter.", "Coordinates of k are in the reciprocal axes of the conventional cell.", "The remaining notes are on the crystal's structure and ground state.", "r²SCAN puts Cu's and Ag's filled d levels too high, so such a compound's gap is typically 0.6 to 1.1 eV too narrow, and can close."], "caution": "Some of these results are doubtful; see the notes after them.", "structure": {"cell": {"a": 3.353, "c": 14.755}, "sites": [["Cu", "2a", 0, 0, 0], ["Nb", "2c", "1/3", "2/3", 0.25], ["S", "4e", 0, 0, 0.1451]], "relaxed_in": "r²SCAN", "starting_structure": "a calculated one from the Alexandria database"}, "values": {"electron_mass_mₑ": 0.34, "electron_masses_by_direction_mₑ": {"in the ab plane": 0.4, "along c": 0.26}, "electron_density_of_states_mass_mₑ": 1.1, "effective_density_of_conduction_states_at_300_K_per_cm3": 2.9e+19, "conduction_bottom_at": "near k = (0.17, 0.17, 0)", "distance_to_the_next_conduction_band_eV": 1.17, "hole_mass_mₑ": 0.66, "hole_masses_by_direction_mₑ": {"in the ab plane": 0.45, "along c": 12}, "hole_density_of_states_mass_mₑ": 2.6, "effective_density_of_valence_states_at_300_K_per_cm3": 1.1e+20, "valence_top_at": "H", "distance_to_the_next_valence_band_eV": 0.0}, "ground_state": {"method": "r²SCAN", "program": "dft", "energy_above_hull_meV_per_atom": 86, "magnetic_order": "none"}, "notes_on_the_results": {"notes": ["Two bands meet at the valence top, to within 5 meV.", "The gap of these bands, 0.20 eV, is well under HSE06's with spin–orbit coupling, 0.44, so a light band's mass is probably too light."], "on_the_method": {"known_error": "These bands' gap is far from HSE06's, which our tests don't cover, and a light band's mass can then be off by a factor of two or more."}}, "run_times": {"this_property": ["r²SCAN single point with band energies, 3 runs (8 atoms, 243 k-points): from 10 s (bands at 65 k-points) to 13 s (bands at 158 k-points) on 4 vCPUs (AMD EPYC), summing to 34 s.", "r²SCAN single point with band energies, 3 runs (8 atoms, 243 k-points): from 7 s (bands at 241 k-points) to 9 s (bands at 320 k-points) on 16 vCPUs (AMD EPYC), summing to 23 s.", "BoltzTraP2, band interpolation and Boltzmann transport (8 atoms, 3 bands, 462 irreducible k-points): 50 s on 4 vCPUs (AMD EPYC).", "Together these used 12 vCPU-minutes."]}}